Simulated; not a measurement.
{"formula": "Gd3BiO7", "space_group": "P-1", "property": "band gap and magnetic moments under pressure", "method": {"name": "r²SCAN, from cells of slightly less and more volume with the shape and atoms relaxed, at 0 K", "program": "dft", "known_error": "In our tests of r²SCAN on nine mostly stiff crystals without moments, the gap's dE/d ln V was on average 1.0 eV from the measured one and its dE/dP 7 meV per GPa, though a soft crystal's error per GPa can be many times that, and those tests say nothing of a magnet's slopes."}, "notes": ["The slopes leave out spin–orbit coupling, which can change them.", "The remaining notes are on the crystal's structure and ground state.", "The gap in r²SCAN is typically 20 to 30% too narrow, by our tests.", "r²SCAN can choose the wrong magnetic order, or give one to a crystal that really has none."], "caution": "The crystal's structure or ground state is in some doubt; see the notes after the results.", "structure": {"cell": {"a": 6.574, "b": 6.568, "c": 7.737, "alpha": 73.08, "beta": 89.76, "gamma": 81.45}, "sites": [["Gd", "2i", 0.2626, 0.4791, 0.3855], ["Gd", "2i", 0.269, 0.4638, 0.8825], ["Gd", "2i", 0.4616, 0.9953, 0.252], ["Bi", "1a", 0, 0, 0], ["Bi", "1b", 0, 0, 0.5], ["O", "2i", 0.0691, 0.6571, 0.619], ["O", "2i", 0.0745, 0.6729, 0.0391], ["O", "2i", 0.1161, 0.9063, 0.2742], ["O", "2i", 0.294, 0.0714, 0.514], ["O", "2i", 0.2974, 0.0744, 0.9522], ["O", "2i", 0.4427, 0.3541, 0.1672], ["O", "2i", 0.4532, 0.3631, 0.6545]], "relaxed_in": "r²SCAN", "starting_structure": "a guess, made by putting other elements into another crystal's structure, and relaxing or resizing it with learned potentials"}, "values": {"gap_slope_with_pressure_meV_per_GPa": 17.9, "gap_slope_with_log_volume_eV": -2.61, "least_direct_gap_slope_with_log_volume_eV": -2.42, "log_moment_slope_with_log_volume": 0.02, "hydrostatic_bulk_modulus_GPa": 146}, "ground_state": {"method": "r²SCAN", "program": "dft", "energy_above_hull_meV_per_atom": 0, "band_gap_eV": 1.87, "band_gap_with_spin_orbit_eV": 1.88, "magnetic_order": "antiferromagnetic", "kind_of_order_is_decided_in_this_method": false}, "notes_on_the_results": {"notes": ["With 2% less and more volume (steps of 0.02 in ln V), and the shape and atoms relaxed, in the same magnetic order, the pressure changes by +3.07 and −2.78 GPa, which is a bulk modulus of 146 GPa. Each 1% of volume changes a by 0.29%, b by 0.34% and c by 0.34%, and the angles too.", "The r²SCAN gap changes by +52 meV when squeezed and by −52 meV when stretched, so dE/d ln V is −2.61 eV and dE/dP is 17.9 meV per GPa.", "The least direct gap changes by +48 meV when squeezed and by −48 meV when stretched, so its dE/d ln V is −2.42 eV and its dE/dP is 16.6 meV per GPa.", "The integral of the spin density's size, which is 1.92 μB per atom, changes by −0.04% when squeezed and by +0.04% when stretched, so d ln m/d ln V is 0.02.", "The remaining notes are on the crystal's structure and ground state.", "An estimate puts this formula's other structure higher. It rests on a stored DFT result in the DFT code's r²SCAN+rVV10, shifted by a fit to the scale of the DFT code's r²SCAN. Only the shift depends on a structure that a learned potential relaxed.", "The magnetic order is undecided, since the lowest states are too close to rank with confidence."]}, "run_times": {"this_property": ["r²SCAN relaxation in a fixed cell, 9 runs (22 atoms, 140 k-points, spin-polarised): from 1.7 min (3 steps) to 4.0 min (5 steps) on 16 vCPUs (AMD EPYC), summing to 26 min.", "r²SCAN single point with band energies, 3 runs (22 atoms, 140 k-points, bands at 84 k-points, spin-polarised): 81 to 94 s each on 16 vCPUs (AMD EPYC), summing to 4.3 min.", "Together these used 8.2 vCPU-hours."]}}